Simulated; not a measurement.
{"material": "A free film of α (corundum, R-3c) Al2O3 with (0001) faces, 8 layers of cations thick, at its crystal's own lattice, with 1 × (NH3 taken up) on each face of the cell", "series": ["A free film of α (corundum, R-3c) Al2O3 with (0001) faces, 8 layers of cations thick, at its crystal's own lattice, with both faces ended alike. What changes is the ending."], "method": "Plane-wave PAW DFT in VASP 6.6.1, with static nuclei and a 600 eV cutoff, on a neutral periodic film of Al16O24H6N2 with 14 Å of vacuum and a dipole correction. It was cut from the crystal's r²SCAN+rVV10 structure (indexed on a cell of 4.750, 4.750 and 12.963 Å at 90.0°, 90.0° and 120.0°), with a face of 4.750 × 4.750 Å at 60.0°. Energies are on a 3×3 k-mesh. Levels are on a 4×4 one with Γ, which can miss a band's edge, and so are HSE06's energies, as differences from r²SCAN+rVV10's. One-shot HSE06 is HSE06's energy and levels on r²SCAN+rVV10's orbitals, without self-consistency. There is no vibrational energy, substrate or electrode. The learned potential PET-MAD, with an electrostatic term of ours, relaxed 1274 arrangements of a face on 3 cuts of the crystal, with the inside held, and then 86 whole films. With its steps, r²SCAN+rVV10 relaxed 3 structures, and this is the lowest that keeps the phase. The others ended +0.00 and +0.00 eV from it. No larger cell was searched, and no other phase unless the film fell into it. Every atom was free, with no symmetry. The other functionals' values are single points on that structure and on its crystal's. By our own marks, a film keeps its phase if at most a twentieth of its middle layers' bonds break, as few are new, and as vectors they lie within 0.35 Å of the crystal's on average. A bond that moves by over 1.2 Å counts as broken.", "known_errors": ["r²SCAN+rVV10's adsorption energies of water, with no vibrations, against 10 heats measured on oxides' powders: 39% off on average (our mark is 25%), and 10 are too large in size; the changes between them are 59% off (mark 50%), and 26 of 33 go the right way. This missed our marks.", "r²SCAN+rVV10's adsorption energies of water and ammonia, with no vibrations, against 6 from thermal desorption off single faces of TiO2 and MgO: 24% off on average (our mark is 25%), and 5 are too large in size; the changes between them are 40% off (mark 50%), and 6 of 6 go the right way. This met our marks.", "r²SCAN+rVV10's surface energies with water, against 7 measured on powders: 62% off on average (our mark is 25%), and 0 are too large in size; the changes between them are 92% off (mark 50%), and 13 of 17 go the right way. This missed our marks.", "The crystals' ionisation energies in HSE06, one-shot or self-consistent, against 9 from photoemission on oxides and GaN: 7% off on average (our mark is 10%), and 3 are too large in size; the changes between them are 71% off (mark 50%), and 24 of 27 go the right way. This missed our marks.", "A search with twice the effort, from another seed, found a lower form, by over 0.02 J/m², in 3 of 34 films with an ending or moved ions that keep their phase. The largest gain was 0.09 J/m², or 8% of their mean surface energy.", "The records give the forms so found, but a film with no such start may have missed as much.", "With hydrogen on the faces, the levels depend on which of several nearly tied arrangements is lowest. In 33 of our first 94 watered films with several forms, those within 0.1 eV of each other differed by over 0.5 eV in the vacuum's step, and by up to 1.9 eV, or 30% of an ionisation energy.", "In PBEsol, Quantum ESPRESSO's energies for each area differ from VASP's by 1.1% on average, in 82 of our bare films.", "On average over the 27 of our bare Al2O3 films that had both, one-shot HSE06 differs from self-consistent HSE06 by 0.2% in the energy for each area, +0.06 eV (+0.8%) in the ionisation energy and -0.01 eV (-0.2%) in the gap."], "doubts": ["Some of these results are doubtful; see the notes after them."], "thickness_at_the_crystal's_density_nm": 1.73, "r²SCAN+rVV10_phase": "Of the 72 bonds that its middle has as cut, it has broken 0, and it has made 0 new. As vectors they lie 0.03 Å from the crystal's. The coordination there is 5.8. So it keeps its phase.", "energies": {"about": "The film's energy over that of its crystal and the gases, for the area of its two faces, so it's their mean. The cell takes up 2 NH3, as free molecules at 0 K.", "surface_energy_J_per_m2": {"r²SCAN+rVV10": 1.026, "r²SCAN": 0.912, "PBEsol": 0.852, "LDA": 0.786, "one-shot HSE06": 0.873, "spread_as_percent_of_the_main_value": 23}, "the_compound's_usual_phase": "α (corundum, R-3c)", "the_film's_energy_over_that_phase's_crystal_and_the_gases_meV_per_cation": {"r²SCAN+rVV10": 156.5, "r²SCAN": 139.0, "PBEsol": 129.9, "LDA": 119.7, "one-shot HSE06": 133.1}, "coverage": "5.12 × (NH3 taken up) per nm²", "energy_of_the_change_from_the_bare_film_eV": {"for": "each (NH3 taken up)", "r²SCAN+rVV10": -1.371, "r²SCAN": -1.227, "PBEsol": -1.22, "LDA": -1.513, "one-shot HSE06": -1.062, "methods_agree_on_the_sign": "yes"}}, "r²SCAN+rVV10_stress": {"about": "The film's stress beyond its crystal's, as the mean of its two faces. It's positive where a face would shrink, and x is along the cell's first axis.", "surface_stress_N_per_m": {"xx": -3.89, "yy": -3.12, "xy": 0.18}}, "levels_eV": {"the_top's_vacuum_over_the_bottom's": {"r²SCAN+rVV10": 0.0, "r²SCAN": 0.0, "PBEsol": 0.0, "LDA": 0.0}, "about_the_edges": "Against the vacuum beside each face. The film's own edges are its last filled and first empty levels, wherever in the film they lie. The crystal's edges are those of the bulk, placed by the mean potential at the middle layers' cations, so they leave out surface states and confinement.", "the_film's_own_edges": {"r²SCAN+rVV10": {"top": {"ionisation_energy": 2.78, "electron_affinity": 0.49}, "bottom": {"ionisation_energy": 2.78, "electron_affinity": 0.49}, "gap": 2.29}, "one-shot HSE06": {"top": {"ionisation_energy": 3.61, "electron_affinity": 0.66}, "bottom": {"ionisation_energy": 3.61, "electron_affinity": 0.66}, "gap": 2.95}}, "the_crystal's_edges": {"r²SCAN+rVV10": {"top": {"ionisation_energy": 2.85, "electron_affinity": -4.34}, "bottom": {"ionisation_energy": 2.85, "electron_affinity": -4.34}, "gap": 7.19}, "one-shot HSE06": {"top": {"ionisation_energy": 3.66, "electron_affinity": -4.47}, "bottom": {"ionisation_energy": 3.66, "electron_affinity": -4.48}, "gap": 8.14}}, "change_in_the_crystal's_ionisation_energy_from_the_bare_film_as_the_faces'_mean": {"r²SCAN+rVV10": -3.92, "one-shot HSE06": -3.92, "methods_agree_on_the_sign": "yes"}}, "r²SCAN+rVV10_structure": {"about": "Coordinations are Hoppe's effective ones, with their weighted bond lengths. An anion's charge is Bader's, with its hydrogens'. A face's anions are those down to 1.2 Å under its outer layer of cations. As cut, each layer has cations at more than one height, and the spacings are between the layers' mean heights, not between single planes.", "space_group_within_0.05_A": "P1", "its_cut_leaves_two_like_faces": true, "the_crystal": {"coordination": 5.8, "bond_A": 1.899, "bader_charge_e": 2.52, "anions": ["6 O on 4 cations at 1.91 Å, -1.68 e"]}, "layers_of_cations_from_the_top": {"coordination": [4.7, 5.9, 5.8, 5.8, 5.8, 5.8, 5.9, 4.7], "bond_A": [1.817, 1.903, 1.901, 1.898, 1.898, 1.901, 1.903, 1.817], "bader_charge_e": [2.49, 2.52, 2.52, 2.52, 2.52, 2.52, 2.52, 2.49]}, "spacings_between_them_A": [2.233, 2.166, 2.154, 2.166, 2.232], "their_changes_from_the_crystal's_percent": [-16.1, 3.3, 0.2, -0.3, 0.3, 3.3, -16.1], "each_face's_anions_and_any_foreign_ones_inside": {"top": ["1 NH3 on 1 cation at 2.03 Å, -0.01 e", "3 O on 3 cations at 1.81 Å, -1.65 e"], "bottom": ["1 NH3 on 1 cation at 2.03 Å, -0.02 e", "3 O on 3 cations at 1.81 Å, -1.65 e"]}, "cell_A": [[4.75, 0.0, 0.0], [2.375, 4.113, 0.0], [0.0, 0.0, 34.6]], "fractional_positions": {"H": "0.7975 0.9294 0.7980; 0.2029 0.7150 0.7977; 0.9889 0.6230 0.7670; 0.3769 0.6124 0.2329; 0.2840 0.9185 0.2022; 0.0701 0.7269 0.2020", "N": "0.9988 0.8111 0.7813; 0.1884 0.8102 0.2186", "Al": "0.0037 0.9974 0.7287; 0.3349 0.3348 0.6925; 0.6661 0.6695 0.6849; 0.9994 0.0005 0.6315; 0.3327 0.3335 0.6179; 0.6661 0.6668 0.5695; 0.9995 0.0003 0.5553; 0.3326 0.3335 0.5069; 0.6660 0.6668 0.4931; 0.9992 0.0003 0.4446; 0.3328 0.3333 0.4304; 0.6661 0.6665 0.3821; 0.9991 0.0002 0.3684; 0.3302 0.3358 0.3150; 0.6649 0.6699 0.3074; 0.0023 0.0013 0.2713", "O": "0.9973 0.3593 0.7215; 0.3627 0.6534 0.7177; 0.6547 0.9935 0.7173; 0.0225 0.6415 0.6565; 0.3312 0.0263 0.6565; 0.6451 0.3363 0.6562; 0.6928 0.0008 0.5937; 0.3051 0.6937 0.5937; 0.0008 0.3059 0.5935; 0.6658 0.3606 0.5312; 0.3600 0.9729 0.5312; 0.9722 0.6670 0.5312; 0.0266 0.3335 0.4688; 0.3326 0.6398 0.4688; 0.6388 0.0271 0.4687; 0.6937 0.3071 0.4065; 0.3059 0.9990 0.4063; 0.9987 0.6940 0.4063; 0.6634 0.9815 0.3437; 0.9734 0.3577 0.3435; 0.3581 0.6642 0.3434; 0.0062 0.6484 0.2826; 0.3464 0.0162 0.2823; 0.6404 0.3568 0.2785"}}, "notes_on_the_results": {"doubts": ["The first empty level of the film lies so near the vacuum's that it may be a state of the vacuum."]}, "run_times": ["a crystal's r²SCAN+rVV10 relaxation in VASP, with steps from PET-MAD (10 atoms): 409 s on 8 vCPUs (AMD EPYC).", "a search of the faces with the learned potential PET-MAD, 10 runs (40 to 48 atoms): 109 to 317 s each on 16 vCPUs (AMD EPYC, Intel Xeon).", "a film's r²SCAN+rVV10 relaxation in VASP, with steps from PET-MAD, 4 runs (40 to 48 atoms): 428 to 1,955 s each on 16 vCPUs (AMD EPYC).", "relaxations with the learned potential PET-MAD, 3 runs (40 to 48 atoms): 25 to 29 s each on 8 vCPUs (AMD EPYC, Intel Xeon).", "a film's single points in VASP, in r²SCAN+rVV10, r²SCAN, PBEsol and the LDA, with Bader's charges by critic2, 2 runs (40 to 48 atoms): 370 to 457 s each on 16 vCPUs (AMD EPYC).", "a film's one-shot HSE06 single point in VASP, after one in r²SCAN+rVV10, 2 runs (40 to 48 atoms): 547 to 726 s each on 16 vCPUs (AMD EPYC, Intel Xeon).", "a crystal's single points in VASP, in r²SCAN+rVV10, r²SCAN, PBEsol and the LDA, with Bader's charges by critic2, 2 runs (10 atoms): 139 to 185 s each on 8 vCPUs (AMD EPYC).", "a crystal's one-shot HSE06 single point in VASP, after one in r²SCAN+rVV10 (10 atoms): 135 s on 16 vCPUs (AMD EPYC).", "a crystal's one-shot HSE06 single point in VASP, after one in r²SCAN+rVV10 (10 atoms): 212 s on 8 vCPUs (AMD EPYC).", "a molecule's r²SCAN+rVV10 relaxation in VASP, and its single points in the other functionals (4 atoms): 344 s on 16 vCPUs (Intel Xeon)."]}